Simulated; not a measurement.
{"formula": "Pb3Zr2TiO9", "space_group": "Cm", "property": "Seebeck coefficient against doping and temperature", "of": {"carriers": "holes"}, "method": {"name": "Boltzmann equation at a constant relaxation time, on HSE06's bands with spin–orbit coupling, as our own script fitted them to its levels and r²SCAN's", "program": "The DFT code and BoltzTraP2 26.3.1", "known_error": "In our only tests with gaps over 1 eV in r²SCAN, on three oxides and TiCoSb, whose gaps reach 2.2 eV, it fell short of all 14 measured coefficients, typically by a third."}, "notes": ["BoltzTraP2 interpolated the bands from 577 k-points that symmetry leaves distinct, and misses further points near the edges by about 3 meV.", "Each mass is that of one parabolic band with as many holes and the same conductivity or Seebeck coefficient.", "The values without an axis are for grains of all orientations side by side. In so low a symmetry the axes are the conductivity's principal ones, which are found anew at each doping and temperature.", "While one sign of carrier conducts, the coefficient depends on how the relaxation time changes with energy, and not on its length. The second set of values has scattering in proportion to the density of states, which in doped crystals missed measurements by more, nearly always falling short, and sometimes had the wrong sign.", "Doping only moves the Fermi level in the static crystal's bands, which is crude at 10²¹ per cm³. Phonon drag and polarons are left out, and whether the crystal can be so doped or so heated isn't calculated.", "The remaining notes are on the crystal's structure and ground state.", "In a wide-gap oxide of Ti, V, Nb, Ta, Mo or W, the gap in r²SCAN is typically 0 to 15% below the measured edge of absorption, by our tests.", "With spin–orbit coupling a gap in r²SCAN is usually too narrow, so it needn't be nearer the real one than the gap without."], "caution": "Some of these results are doubtful; see the notes after them.", "structure": {"cell": {"a": 5.765, "b": 17.286, "c": 4.225, "beta": 90.87}, "sites": [["Pb", "2a", 0, 0, 0], ["Pb", "4b", -0.0113, 0.3424, -0.0102], ["Zr", "4b", 0.0229, 0.166, 0.4331], ["Ti", "2a", 0.5265, 0, 0.453], ["O", "2a", 0.5393, 0, 0.8726], ["O", "4b", 0.0571, 0.1599, 0.9064], ["O", "4b", 0.2774, 0.4212, 0.3702], ["O", "4b", 0.3041, 0.2434, 0.3782], ["O", "4b", 0.299, 0.0799, 0.3712]], "relaxed_in": "r²SCAN", "starting_structure": "a calculated one from the Materials Project"}, "values": {"net_doping_per_cm3": [1e+18, 1e+19, 1e+20, 1e+21], "seebeck_coefficient_microvolt_per_K": {"300 K": [515, 318, 134, 40], "600 K": [600, 402, 211, 83], "900 K": [660, 462, 269, 120]}, "seebeck_coefficient_with_scattering_by_density_of_states_microvolt_per_K": {"300 K": [472, 276, 98, -6], "600 K": [549, 352, 161, 14], "900 K": [596, 398, 204, 39]}, "seebeck_coefficient_by_axis_microvolt_per_K": {"best conducting": {"300 K": [514, 317, 130, 36], "600 K": [603, 405, 214, 77], "900 K": [661, 463, 270, 116]}, "second": {"300 K": [516, 319, 136, 39], "600 K": [588, 391, 197, 75], "900 K": [644, 446, 253, 108]}, "third": {"300 K": [517, 321, 142, 49], "600 K": [615, 418, 229, 103], "900 K": [686, 488, 295, 142]}}, "conductivity_over_relaxation_time_1e18_per_ohm_m_s": {"300 K": [0.042, 0.42, 4.2, 30], "600 K": [0.039, 0.39, 3.8, 29], "900 K": [0.035, 0.35, 3.4, 28]}, "conductivity_over_relaxation_time_by_axis_1e18_per_ohm_m_s": {"best conducting": {"300 K": [0.052, 0.52, 5.1, 40], "600 K": [0.049, 0.49, 4.8, 38], "900 K": [0.044, 0.44, 4.3, 35]}, "second": {"300 K": [0.051, 0.51, 5.1, 29], "600 K": [0.046, 0.46, 4.4, 28], "900 K": [0.039, 0.39, 3.7, 27]}, "third": {"300 K": [0.022, 0.22, 2.2, 21], "600 K": [0.022, 0.22, 2.2, 22], "900 K": [0.022, 0.22, 2.2, 21]}}, "fermi_level_below_the_valence_band_top_eV": {"300 K": [-0.09, -0.03, 0.05, 0.28], "600 K": [-0.24, -0.12, 0.02, 0.26], "900 K": [-0.41, -0.23, -0.04, 0.23]}, "conductivity_mass_in_electron_masses": {"300 K": [0.67, 0.67, 0.68, 0.94], "600 K": [0.72, 0.72, 0.74, 0.96], "900 K": [0.8, 0.8, 0.83, 1.0]}, "seebeck_mass_in_electron_masses": {"300 K": [1.2, 1.2, 1.1, 1.3], "600 K": [1.1, 1.1, 1.1, 1.4], "900 K": [1.2, 1.2, 1.2, 1.5]}, "highest_power_factor_over_relaxation_time_1e10_W_per_m_K2_s": {"300 K": 7.6, "600 K": 20, "900 K": 40}, "doping_at_that_power_factor_per_cm3": {"300 K": 8e+19, "600 K": 1e+21, "900 K": 1e+21}, "seebeck_coefficient_at_that_power_factor_microvolt_per_K": {"300 K": 148, "600 K": 83, "900 K": 120}, "with_a_coefficient_of_at_least_100_microvolt_per_K": {"highest_power_factor_over_relaxation_time_1e10_W_per_m_K2_s": {"600 K": 19}, "doping_at_that_power_factor_per_cm3": {"600 K": 3e+20}, "seebeck_coefficient_at_that_power_factor_microvolt_per_K": {"600 K": 141}}, "gap_of_these_bands_eV": 3.51}, "ground_state": {"method": "r²SCAN", "program": "dft", "energy_above_hull_meV_per_atom": 27, "magnetic_order": "none"}, "notes_on_the_results": {"notes": ["The bands are r²SCAN's, corrected by a fit to HSE06's own levels at 52 k-points. Near the edges the fit misses a point that is left out of it by about 19 meV, on average.", "The bands have a gap of 3.51 eV, against a gap of 2.92 eV in r²SCAN with spin–orbit coupling.", "Within 0.3 eV of their top, the valence bands have maxima at the zone-boundary point k = (0.5, 0.5, 0) (2 valleys) and at a point near k = (0.44, 0, −0.02) (2 valleys, in one spin–orbit branch, 0.17 eV lower). Here k is in the reciprocal axes of the conventional cell. Near the conduction band's bottom the fit misses one of HSE06's own levels by 42 meV. Valleys with a barrier of under 15 meV between them count as one. Where the coupling parts the spins, a valley that is named for a point may lie beside it.", "The highest power factor is sought among the dopings of 10¹⁷ to 10²¹ per cm³ that give the coefficient the carriers' own sign, and leave the Fermi level within 0.5 eV of the gap. At 600 and 900 K it is still rising at one of those limits. At 600 K its coefficient is under 100 μV/K in size, so the carriers' own conduction of heat would leave a poor thermoelectric."]}, "run_times": {"this_property": ["r²SCAN+SOC single point with band energies, 11 runs (15 atoms, 48 k-points): from 13 s (bands at 20 k-points) to 2.2 min (bands at 82 k-points) on 16 vCPUs, summing to 11 min.", "Gaussian-process model of a hybrid's correction to the bands, 4 runs: 4 to 13 s each on 4 vCPUs, summing to 26 s.", "HSE06+SOC single point with band energies, 3 runs (15 atoms, 18 k-points, light settings): from 2.4 min (bands at 18 k-points) to 3.6 min (bands at 12 k-points) on 16 vCPUs (Intel Xeon), summing to 8.6 min.", "BoltzTraP2, band interpolation and Boltzmann transport (15 atoms, 20 bands, 577 irreducible k-points): 46 s on 4 vCPUs (AMD EPYC).", "BoltzTraP2, band interpolation and search for valleys (15 atoms, 20 bands, 577 irreducible k-points): 31 s on 4 vCPUs (AMD EPYC).", "Together these used 5.3 vCPU-hours."]}}